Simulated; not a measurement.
{"material": "amorphous Ge₂₈Ga₁₇Se₅₅", "nominal_atomic_percent": {"Ga": 17.0, "Ge": 28.0, "Se": 55.0}, "how_its_cells_were_made": "A learned potential (a NEP) cooled 6 melts of about 100 atoms (starting temperature 1200 K) at 0.7 K/ps, under 0.3 GPa, and another, PET-MAD, annealed them. VASP, in r²SCAN+rVV10 without spin, then relaxed each glass's atoms and volume at 0 K. The melts were cooled under a load, which was chosen to bring six trial glasses near their measured densities. So fast a quench leaves more disorder than a real glass has, and the composition may really crystallise or unmix.", "cells": 6, "density": {"method": "The volume that VASP's r²SCAN+rVV10 gave after the learned potential's quench.", "known_error": "It was about 4% under the measured density in 32 chalcogenide glasses and films.", "g_per_cm3": 4.75}, "thermal_conductivity": {"method": "Calculated by the harmonic theory of Allen and Feldman, in r²SCAN+rVV10 without spin, by our plane-wave PAW DFT code. That relaxed each cell's atoms again at its volume, to 0.003 eV/Å, and found its force constants by perturbation theory, at 420 eV and Γ. They were interpolated to 4×4×4 wavevectors, with the long-ranged forces of the Born charges. A mode's diffusivity sums its couplings to the others by the heat flux, and we gave that sum's delta function a Gaussian's standard deviation of 0.42 to 0.46 meV, which is four spacings of the lower half of the modes. The modes have Bose–Einstein statistics, and the structure is frozen at every temperature. Anharmonicity, the long free paths of sound waves, any electrons' heat and a film's interfaces are left out.", "known_error": "It usually reads low, and it failed its check on changes. For about 35 chalcogenide glasses and films at room temperature, it gave a median of about 0.75 of the measured value, and 0.6 to 1.15 for eight in ten. Most bulk selenides read about 0.7, as did Ge₂Sb₂Te₅, the best-measured film, while one laboratory's films and two Te-rich glasses mostly read high. It followed the changes among bulk Ge–Ga–Se glasses, but among like tellurides it did worse than assuming none. Other temperatures are unchecked, and many such glasses soften or crystallise below 600 K.", "numerical_tests": "In tests on about ten chalcogenide cells, another k-point moved the value at 300 K by up to 4%, and the recommended 500 eV by about 1% at most. Leaving out the Born charges' forces lowered it by 2 to 6%. VASP's force constants, with our own sum, gave 7% more in one cell. Twice the atoms moved GeSe₂'s by −1 ± 3%.", "at_300_k_w_per_m_k": 0.216, "its_standard_error_over_the_cells": 0.005, "by_cell_at_300_k_w_per_m_k": {"1": 0.227, "2": 0.233, "3": 0.222, "4": 0.209, "5": 0.201, "6": 0.206}, "thermal_diffusivity_at_300_k_mm2_per_s": 0.145, "by_temperature_w_per_m_k": {"100 K": 0.187, "150 K": 0.203, "200 K": 0.211, "250 K": 0.214, "300 K": 0.216, "400 K": 0.218, "500 K": 0.219, "600 K": 0.22}}, "minimum_thermal_conductivity": {"method": "Cahill and Pohl's formula, for comparison, with the speeds of sound from Voigt's averages of VASP's r²SCAN+rVV10 elastic constants. For those a learned potential proposed how the ions follow a strain.", "known_error": "It reads high. For about 35 chalcogenides, the value at 300 K was a median 1.3 times the measured one, and 1.1 to 2.1 for eight in ten. Such cells' Young's moduli average about 14% under the measured ones, so the speeds are probably a little low.", "longitudinal_and_transverse_speeds_km_per_s": [2.92, 1.62], "at_300_k_w_per_m_k": 0.38, "at_high_temperature_w_per_m_k": 0.39}, "thermodynamics": {"method": "Our harmonic sums over the same r²SCAN+rVV10 modes of our DFT code, at constant volume.", "known_error": "They weren't checked against measurements. They leave out anharmonicity, expansion, the glass transition and the configurational entropy.", "heat_capacity_j_per_g_k": {"100 K": 0.227, "150 K": 0.273, "200 K": 0.295, "250 K": 0.307, "300 K": 0.313, "400 K": 0.32, "500 K": 0.324, "600 K": 0.326}, "vibrational_entropy_at_300_k_j_per_k_and_mole_of_atoms": 39.2, "zero_point_energy_mev_per_atom": 27.2}, "vibrations": {"method": "Our sums over the same harmonic r²SCAN+rVV10 modes and Allen–Feldman diffusivities of our DFT code, with the cells pooled. A participation ratio is 1 where all atoms share a mode's energy equally.", "known_error": "They weren't checked against measurements. In four cells of various glasses, VASP's wavenumbers agreed within about 5 cm⁻¹ (root mean square). So small a cell describes the lowest band poorly, and overstates a localised mode's participation ratio.", "columns": ["per cent of the modes", "their mean diffusivity in mm²/s", "per cent of the conductivity at 300 K", "their mean participation ratio at Γ", "per cent of the infrared intensity at Γ, by the Born charges of every cell"], "by_wavenumber_per_cm": {"0 to 20": [0.9, 0.856, 5.8, 0.23, 0.1], "20 to 40": [5.6, 0.394, 16.1, 0.44, 1.2], "40 to 60": [9.1, 0.287, 18.9, 0.49, 1.8], "60 to 80": [11.6, 0.215, 18.0, 0.51, 3.3], "80 to 100": [11.0, 0.173, 13.6, 0.51, 4.2], "100 to 120": [8.2, 0.132, 7.7, 0.44, 4.3], "120 to 140": [4.9, 0.081, 2.8, 0.3, 5.3], "140 to 160": [4.3, 0.062, 1.9, 0.21, 6.9], "160 to 180": [6.6, 0.061, 2.7, 0.26, 8.2], "180 to 200": [7.6, 0.061, 3.1, 0.29, 10.8], "200 to 220": [7.0, 0.059, 2.7, 0.26, 15.0], "220 to 240": [6.7, 0.062, 2.7, 0.24, 13.8], "240 to 260": [6.1, 0.052, 2.0, 0.21, 10.1], "260 to 280": [5.7, 0.038, 1.4, 0.15, 8.0], "280 to 300": [3.5, 0.024, 0.5, 0.1, 5.1], "300 to 320": [1.2, 0.007, 0.0, 0.04, 1.8]}}, "dielectric_response": {"method": "Perturbation theory in r²SCAN+rVV10 by our DFT code, on one shifted k-point, with the ions' part from the harmonic modes at Γ. One soft mode can dominate that part in a cell, so these are medians over every cell.", "known_error": "These weren't checked against measurements, and defect levels in a quenched cell's gap can inflate them. In 99 chalcogenide cells the electronic constant was a median 6% above that of a method in VASP, and the static one 9%. In every cell, the program warned that the k-points may be too few for this response.", "electronic_dielectric_constant": 9.16, "static_dielectric_constant": 18.3, "mean_born_charges_e": {"Ga": 2.61, "Ge": 2.2, "Se": -1.94}}, "run_times": ["r²SCAN+rVV10 relaxation, perturbation theory with a field and Allen–Feldman sums in our DFT code, 6 runs (96 to 104 atoms): 2,605 to 3,634 s each on 16 vCPUs (AMD EPYC)."]}